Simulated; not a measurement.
{"formula": "Na3GaCr2O6", "space_group": "C2/m", "property": "relaxed structure and formation energy", "method": {"name": "r²SCAN+U (U = 1 eV on Cr)", "program": "dft", "known_error": "On oxides and halides with a U in our tests, it missed measured formation enthalpies by 0.03 eV per atom and volumes by 1% on average. Its competing phases and elements may have used any of our builds. Put on one zero, their energies agreed within 0.13 meV per atom in nine of ten, but about one magnetic run in fifty ended in another state."}, "notes": ["A learned potential took the relaxation's first steps, and DFT finished it. No distortion of lower symmetry was looked for, except any that an order of spins or orbitals brings, so the crystal may be unstable against one.", "The hull is built from a list of measured and predicted phases of these elements, in the same method. Most of those were relaxed by a learned potential and then loosely by DFT, which in a few left the potential's cell as it was.", "The energies of the metals with a U, and of O₂, F₂ and Cl₂, each have a shift that is fitted to measured formation enthalpies.", "A label such as Na1 counts that element's sites, in the structure's order.", "The formation energy is relative to bcc Na, α-Ga, Cr's fitted energy and O₂'s fitted energy.", "Our list of phases has no other structure of this formula, so none was compared.", "In our tests on oxides, the gap in r²SCAN with a U missed measured ones by 0.5 eV on average, and was about as often too wide as too narrow.", "r²SCAN+U can choose the wrong magnetic order, or give one to a crystal that really has none."], "structure": {"cell": {"a": 5.161, "b": 8.939, "c": 5.573, "beta": 107.98}, "sites": [["Na", "2a", 0, 0, 0], ["Na", "4g", 0, 0.3331, 0], ["Ga", "2d", 0, 0.5, 0.5], ["Cr", "4h", 0, 0.1667, 0.5], ["O", "4i", 0.234, 0, 0.6987], ["O", "8j", 0.2323, 0.3339, 0.6987]], "relaxed_in": "r²SCAN+U (U = 1 eV on Cr)", "before_relaxation": {"source": "a calculated one from the Alexandria database", "space_group": "C2/m", "cell": {"a": 5.264, "b": 9.117, "c": 5.655, "beta": 108.05}, "sites": [["Na", "2a", 0, 0, 0], ["Na", "4g", 0, 0.3334, 0], ["Ga", "2d", 0, 0.5, 0.5], ["Cr", "4h", 0, 0.1667, 0.5], ["O", "4i", 0.2328, 0, 0.698], ["O", "8j", 0.2324, 0.3335, 0.6978]]}}, "values": {"formation_energy_eV_per_atom": -2.219, "energy_above_hull_meV_per_atom": 7, "band_gap_eV": 3.78, "gap_is_direct": false, "least_direct_gap_eV": 3.81, "density_g_per_cm3": 4.6, "volume_Å3_per_atom": 10.19, "magnetic_order": "antiferromagnetic", "kind_of_order_is_decided_in_this_method": true, "net_moment_μB_per_formula_unit": 0.0, "dimensions_of_bonding": 3, "is_polar": false, "nearest_neighbours_Å": {"Ga–O": 2.01, "Cr–O": 2.02, "Na–O": 2.35}, "neighbours": {"Na1": "6 O at 2.35 Å [NaO₆ octahedron, angles 79 to 101°]", "Na2": "6 O at 2.35 Å [NaO₆ octahedron, angles 79 to 101°]", "Ga": "6 O at 2.01 Å [GaO₆ octahedron, angles 85 to 95°]", "Cr": "6 O at 2.02 Å [CrO₆ octahedron, angles 85 to 95°]", "O1": "1 Ga at 2.01 Å, 2 Cr at 2.02 Å and 3 Na at 2.35 Å", "O2": "1 Ga at 2.01 Å, 2 Cr at 2.02 Å and 3 Na at 2.35 Å"}, "shortest_distances_of_other_pairs_Å": {"Na–Na": 2.98, "Cr–Cr": 2.98, "Ga–Cr": 2.98, "Na–Cr": 3.16, "Na–Ga": 3.16}, "lowest_mixture_of_other_formulas": [{"formula": "NaCrO2", "space_group": "R-3m", "share_of_atoms": 0.667, "formation_energy_eV_per_atom": -2.273, "structure_is_from": "the Materials Project"}, {"formula": "NaGaO2", "space_group": "Pna2_1", "share_of_atoms": 0.333, "formation_energy_eV_per_atom": -2.134, "structure_is_from": "the Materials Project"}], "energy_above_that_mixture_meV_per_atom": 7}, "notes_on_the_results": {"notes": ["Through its 6 O, each Na shares edges with 6 Na, 2 Ga and 4 Cr, and corners with 2 Ga and 4 Cr. Through its 6 O, Ga shares edges with 6 Na and 6 Cr, and corners with 6 Na. Through its 6 O, Cr shares edges with 6 Na, 3 Ga and 3 Cr, and corners with 6 Na.", "The relaxed crystal is itself among the listed phases, one from Alexandria.", "Occupations of the d shells' natural orbitals, out of 1 for each spin, with U = 1 eV on Cr: Cr, majority 0.99 × 3, 0.31 × 2 and minority 0.24 × 2, 0.09 × 3.", "The band gap is indirect, from the zone-boundary point k = (0, 1, 0.5) to a point near k = (0.46, 0, −0.4). The least direct gap lies at a point near k = (0.5, 0, −0.5). Here k is in the reciprocal axes of the conventional cell."]}, "run_times": {"relaxation_and_ground_state": ["The learned potential PET-OMat, first guess at the structure, which DFT may not use (12 atoms): 6 s on 4 vCPUs (AMD EPYC).", "r²SCAN+U single point, 10 runs: from 12 s (12 atoms, 84 k-points, light settings) to 26 s (24 atoms, 42 k-points, spin-polarised, light settings) on 4 vCPUs (Intel Xeon), summing to 3.0 min.", "r²SCAN+U single point, 10 runs (spin-polarised): from 4 s (24 atoms, 48 k-points, light settings) to 19 s (12 atoms, 7×7×7 k-mesh) on 16 vCPUs, summing to 92 s.", "r²SCAN+U relaxation, 2 runs (12 atoms, 84 k-points, spin-polarised): 7 s (5 steps) and 11 s (6 steps) on 16 vCPUs.", "r²SCAN+U single point with band energies, 3 runs (12 atoms, 7×7×7 k-mesh, spin-polarised): from 33 s (bands at 20 k-points) to 40 s (bands at 75 k-points) on 16 vCPUs (Intel Xeon), summing to 1.8 min.", "Together these used 70 vCPU-minutes."]}}